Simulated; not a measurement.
{"formula": "BaTe4O9", "space_group": "C2/c", "property": "the electronic and static permittivities, Born charges and optical vibrations at Γ", "method": {"name": "the dielectric response, starting from the crystal as relaxed in r²SCAN+D3", "program": "our DFT code", "run_in": "r²SCAN+D3", "as_run": ["Our DFT code calculated the response to a field and the vibrations at Γ by perturbation theory in r²SCAN+D3, for the relaxed crystal. The k-mesh may be coarse for the vibrations. It wasn't refined further, since a small error in their forces would change the static permittivity by under 4%."], "by_quantity": ["birefringence: r²SCAN+D3, of the electrons alone, at long wavelengths; in size", "refractive index: r²SCAN+D3, of the electrons alone, at long wavelengths"], "in_general": "Perturbation theory gives the electronic permittivity and, except in most magnets, the Born charges. Where it can't take the ground state's functional, another stands in. Harmonic vibrations give the ions' part. Against measurements, r²SCAN's electronic permittivity was typically 5% off (HSE06's 2%), at worst 31% high or 66% low, and the top frequency 3%. Across 120 crystals, r²SCAN's static permittivity was typically 4% off below 20, and 21% above. Our DFT code gives the electrons' response and force constants. A repeat uses VASP. Our own scripts take slopes where runs give only forces or Berry phases, impose symmetry and sum rules, find the modes, and apply Gonze and Lee's formulas."}, "caution": "Some of these results are doubtful; see the notes after them.", "structure": {"cell": {"a": 19.445, "b": 4.504, "c": 23.182, "beta": 113.13}, "sites": [["Ba", "8f", 0.2091, 0.2181, 0.16], ["Te", "8f", 0.037, 0.3223, 0.652], ["Te", "8f", 0.0835, 0.3422, 0.5096], ["Te", "8f", 0.1107, 0.1739, 0.2811], ["Te", "8f", 0.1973, 0.0105, 0.4494], ["O", "8f", 0.007, 0.4929, 0.0565], ["O", "8f", 0.0574, 0.2798, 0.1819], ["O", "8f", 0.0874, 0.2174, 0.7457], ["O", "8f", 0.1119, 0.256, 0.4346], ["O", "8f", 0.1253, 0.2623, 0.6417], ["O", "8f", 0.1373, 0.3126, 0.0322], ["O", "8f", 0.1657, 0.0731, 0.8601], ["O", "8f", 0.2021, 0.2359, 0.2762], ["O", "8f", 0.2385, 0.1766, 0.5518]], "relaxed_in": "r²SCAN+D3", "starting_structure": "a measured one from the Crystallography Open Database"}, "values": {"electronic_permittivity": 4.17, "static_permittivity": 18.2, "refractive_index": 2.041, "birefringence": 0.178, "lowest_optical_vibration_at_Γ_in_cm⁻¹": 21, "highest_vibration_at_Γ_without_the_longitudinal_shift_in_cm⁻¹": 793, "highest_vibration_at_Γ_with_the_longitudinal_shift_in_cm⁻¹": 795}, "notes_on_the_results": {"notes": ["Our DFT code calculated the response to a field and the vibrations at Γ by perturbation theory in r²SCAN+D3, for the relaxed crystal. The k-mesh may be coarse for the vibrations. It wasn't refined further, since a small error in their forces would change the static permittivity by under 4%.", "Electronic permittivity ε∞, with the ions held: 3.90 along b, and from 3.96 to 4.64 in the plane of a and c, with a mean of 4.17. Well below the gap and above the vibrations, the mean gives a refractive index of 2.041, and the birefringence is 0.178.", "Born charges in e, as means over directions, with their range over an element's sites: Ba +2.81, Te +4.13 to +4.23, O −2.60 to −1.76.", "Static permittivity, with the ions free and the cell held: 9.86 along b, and from 13.2 to 31.6 in the plane of a and c, with a mean of 18.2. Of the 14.1 that the ions add to the mean, 2.25 comes from the vibration at 254 cm⁻¹ (kinetic energy 80% O and 19% Te) and 1.50 from that at 114 cm⁻¹ (66% Te and 32% O). The lowest vibration that adds 0.1 or more is at 38 cm⁻¹ (77% Te and 20% O), and adds 0.20. The polar vibrations' mean frequency, weighted by what each adds and taken over inverse squares, is 105 cm⁻¹.", "Optical vibrations at Γ, without the longitudinal shift, run from 21 to 793 cm⁻¹, and number 165. The lowest one's kinetic energy is 73% Te and 19% O, and the highest one's 90% O and 10% Te. With the field that a long polar wave brings, the highest frequency in any direction is 795 cm⁻¹."]}, "run_times": {"this_calculation": ["Our DFT code, r²SCAN+D3 DFPT Γ-point phonons, permittivity and Born charges with their ground state (56 atoms, 12 k-points, further k-points of its own for the field's response): 5.9 min on 16 vCPUs (AMD EPYC)."]}}